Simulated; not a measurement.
{"formula": "KTaF6", "space_group": "Fm-3m", "property": "band gap", "method": {"name": "HSE06, without phonons or spin–orbit coupling, but for the values that name the coupling", "program": "dft", "known_error": "We have no test on such crystals, and in our tests on other compounds of early transition metals HSE06 was usually wider than the measured gap, mostly an edge of absorption, by 0.4 to 1.0 eV."}, "notes": ["The change that spin–orbit coupling makes to the gap is from HSE06 made self-consistent with it."], "values": {"band_gap_eV": 8.79, "gap_type": "direct", "valence_top_at": "Γ", "conduction_bottom_at": "Γ", "least_direct_gap_eV": 8.79, "band_gap_with_spin_orbit_eV": 8.64, "least_direct_gap_with_spin_orbit_eV": 8.64}, "structure": {"cell": {"a": 9.101}, "sites": [["K", "4a", 0, 0, 0], ["Ta", "4b", 0.5, 0.5, 0.5], ["F", "24e", 0.2905, 0, 0]], "relaxed_in": "r²SCAN", "starting_structure": "a guess, made by putting other elements into another crystal's structure, and relaxing or resizing it with learned potentials"}, "ground_state": {"method": "r²SCAN", "program": "dft", "energy_above_hull_meV_per_atom": 13, "band_gap_eV": 7.26, "band_gap_with_spin_orbit_eV": 7.1, "magnetic_order": "none"}, "notes_on_the_results": {"notes": ["The remaining notes are on the crystal's structure and ground state.", "The crystal's relaxation began in space group R-3 with 8 atoms in the primitive cell, and ended within 0.03 Å of the higher symmetry of space group Fm-3m.", "The crystal lies 13 meV per atom above another structure of this formula, one from the Materials Project in space group P4_2/mcm."]}, "run_times": {"this_property": ["HSE06 single point with band energies (8 atoms, 3×3×3 k-mesh, bands at 3 k-points): 6 s on 16 vCPUs (AMD EPYC).", "HSE06 single point (8 atoms, 3×3×3 k-mesh): 5 s on 16 vCPUs (AMD EPYC).", "HSE06+SOC single point (8 atoms, 3×3×3 k-mesh): 16 s on 16 vCPUs (AMD EPYC).", "Together these used 7.2 vCPU-minutes."]}}